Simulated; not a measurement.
{"formula": "RbTl2CuCl5", "space_group": "I422", "property": "electric field gradients and quadrupole couplings", "method": {"name": "r²SCAN+U+rVV10 (U = 3 eV on Cu)", "program": "dft", "known_error": "In our tests on 74 crystals, none a known magnet or with a U, 83 quadrupole couplings lay typically 10% from the measured ones, but small ones can be far off, and in four salts with nearly degenerate d orbitals Fe's Mössbauer splittings were mostly 1.6 to 3 times too large."}, "notes": ["The gradients are for atoms at rest. Vzz is the tensor's principal value of largest size. A coupling is the size of eQVzz/h, for the isotope's tabulated quadrupole moment Q (Stone, IAEA, INDC(NDS)-0833, 2021). A site's number counts its element's sites in the structure's order.", "Spin–orbit coupling is left out, which can move the gradients at and beside Tl. In our tests it moved some heavy elements' by next to nothing, and Bi's in Bi₂Se₃ by over half.", "We haven't compared a gradient at Tl with measurement, so the known error doesn't cover it.", "The gradients are those of the magnetic state, whose order, uneven filling of the orbitals or slight distortion can give a site a gradient or an asymmetry that the structure's symmetry forbids. Where it makes a site's atoms differ, the largest is given. An NQR line leaves out the hyperfine field of that order, which would split it.", "The remaining notes are on the crystal's structure and ground state.", "In our tests on five chlorides and bromides, the gap in r²SCAN with a U was up to 1.5 eV too narrow.", "r²SCAN+U+rVV10 can choose the wrong magnetic order, or give one to a crystal that really has none.", "Where Cu is beyond divalent, the gap and the moments can be false: r²SCAN with a U gave both to LaCuO₃, whose films are paramagnetic metals (Wang et al., arXiv:2504.07369, 2025).", "With a U, an order of the d orbitals can distort a crystal far more than it really does."], "caution": "The crystal's structure or ground state is in some doubt; see the notes after the results.", "structure": {"cell": {"a": 8.278, "c": 14.461}, "sites": [["Rb", "2a", 0, 0, 0], ["Rb", "2b", 0, 0, 0.5], ["Tl", "8j", 0.1627, 0.6627, 0.25], ["Cu", "4c", 0, 0.5, 0], ["Cl", "4e", 0, 0, 0.2325], ["Cl", "16k", 0.1307, 0.3374, 0.4006]], "relaxed_in": "r²SCAN+U+rVV10 (U = 3 eV on Cu)", "starting_structure": "a calculated one from the Alexandria database"}, "values": {"sites": {"Rb1": {"Vzz_1e21_V_per_m2": -3.55, "asymmetry": 0.01, "isotope": "87Rb", "quadrupole_coupling_size_MHz": 11.5, "highest_NQR_line_MHz": 5.74}, "Rb2": {"Vzz_1e21_V_per_m2": 2.06, "asymmetry": 0.0, "isotope": "87Rb", "quadrupole_coupling_size_MHz": 6.66, "highest_NQR_line_MHz": 3.33}, "Tl": {"Vzz_1e21_V_per_m2": -9.45, "asymmetry": 0.18}, "Cu": {"Vzz_1e21_V_per_m2": -17.4, "asymmetry": 0.08, "Vzz_axis": "at right angles to c", "isotope": "63Cu", "quadrupole_coupling_size_MHz": 92.6, "highest_NQR_line_MHz": 46.3}, "Cl1": {"Vzz_1e21_V_per_m2": -3.24, "asymmetry": 0.04, "isotope": "35Cl", "quadrupole_coupling_size_MHz": 6.39, "highest_NQR_line_MHz": 3.2}, "Cl2": {"Vzz_1e21_V_per_m2": 11.6, "asymmetry": 0.23, "isotope": "35Cl", "quadrupole_coupling_size_MHz": 23.0, "highest_NQR_line_MHz": 11.6}}}, "ground_state": {"method": "r²SCAN+U+rVV10", "program": "dft", "energy_above_hull_meV_per_atom": 18, "magnetic_order": "antiferromagnetic"}, "notes_on_the_results": {"notes": ["Among the atoms of Cu, Vzz lies along 2 different directions.", "By Löwdin's projections, Cu's d orbitals hold 9.44 electrons, and dxy + dx²−y² − (dxz + dyz)/2 − dz² is −0.51, with z along the axis of Vzz. These counts move charge from anions to cations, so they compare only between sites with like neighbours, and to about 0.03 electron. A positive imbalance makes Vzz more positive, but uneven p orbitals, which aren't counted, often outweigh it.", "The remaining notes are on the crystal's structure and ground state.", "The crystal's relaxation began in space group I4/mcm with 18 atoms in the primitive cell, and didn't keep that symmetry.", "The electrons with a U may settle in several states, and this is the lowest that a search found in this cell.", "The ground state's band edges weren't searched for again with spin–orbit coupling, so its gap with that may be too wide."]}, "run_times": {"this_property": ["r²SCAN+U+rVV10 single point with electric field gradients (36 atoms, 64 k-points, spin-polarised): 2.3 min on 16 vCPUs (Intel Xeon).", "r²SCAN+U+rVV10 single point (36 atoms, 64 k-points, spin-polarised): 2.6 min on 16 vCPUs (Intel Xeon).", "Together these used 79 vCPU-minutes."]}}